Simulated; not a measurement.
{"formula": "Ba(BF4)F", "space_group": "Pmn2_1", "property": "effective masses", "method": {"name": "r²SCAN without spin–orbit coupling or phonons, as the bare bands' conductivity masses, averaged over each edge's carriers at 300 K", "program": "Our DFT code and BoltzTraP2 26.3.1", "known_error": "We have no test on bands as narrow as its holes', whose masses depend strongly on the functional, and whose real carriers often hop as small polarons, while in our tests the electrons' masses of 12 semiconductors were 8% off HSE06's."}, "notes": ["A carrier's mass is the harmonic mean over directions.", "The distance to the next band is the least at one k-point, among the states within 0.1 eV of the edge.", "Values are capped at 50 mₑ. A heavier mass is only rough, and the interpolation's noise can make it far too light.", "Coordinates of k are in the reciprocal axes of the conventional cell.", "The remaining notes are on the crystal's structure and ground state.", "The gap of a halide in r²SCAN is typically 25 to 35% too narrow, by our tests."], "structure": {"cell": {"a": 4.984, "b": 8.501, "c": 4.483}, "sites": [["Ba", "2a", 0, 0.1609, 0], ["B", "2a", 0, 0.6393, 0.095], ["F", "2a", 0, 0.4857, -0.0013], ["F", "2a", 0, 0.6511, 0.4054], ["F", "2a", 0, 0.9826, 0.4974], ["F", "4b", 0.2286, 0.7204, 0.9887]], "relaxed_in": "r²SCAN", "starting_structure": "a calculated one, made by putting other elements into a structure from the Materials Project or the Crystallography Open Database and relaxing it with the learned potential PET-OMat"}, "values": {"electron_mass_mₑ": 0.61, "electron_masses_by_direction_mₑ": {"along b": 0.57, "along a": 0.59, "along c": 0.69}, "electron_density_of_states_mass_mₑ": 0.6, "effective_density_of_conduction_states_at_300_K_per_cm3": 1.2e+19, "conduction_bottom_at": "Γ", "distance_to_the_next_conduction_band_eV": 0.53, "hole_mass_mₑ": 18, "hole_masses_by_direction_mₑ": {"along c": 10, "along a": 14, "along b": "over 50"}, "hole_density_of_states_mass_mₑ": 27, "effective_density_of_valence_states_at_300_K_per_cm3": 3.4e+21, "valence_top_at": "zone-boundary point k = (0.5, 0, 0.5)", "distance_to_the_next_valence_band_eV": 0.0}, "ground_state": {"method": "r²SCAN", "program": "our DFT code", "energy_above_hull_meV_per_atom": 0, "magnetic_order": "none"}, "notes_on_the_results": {"notes": ["Holes, whose edge lies at the zone-boundary point k = (0.5, 0, 0.5): 10.4 mₑ along c, 14.1 along a and 360 along b, with a harmonic mean of 17.7. Their density-of-states mass, with all bands and valleys, is 26.5 mₑ. Two bands meet at the edge.", "The remaining notes are on the crystal's structure and ground state.", "An estimate puts this formula's other structure higher. It rests on a stored DFT result in VASP's r²SCAN, shifted by a fit to the scale of our DFT code's r²SCAN. Only the shift depends on a structure that a learned potential relaxed."]}, "run_times": {"this_property": ["Our DFT code, r²SCAN single point with band energies (14 atoms, 48 k-points, bands at 60 k-points): 28 s on 4 vCPUs (AMD EPYC).", "Our DFT code, r²SCAN single point with band energies, 4 runs (14 atoms, 48 k-points): from 12 s (bands at 320 k-points) to 19 s (bands at 96 k-points) on 16 vCPUs (AMD EPYC), summing to 62 s.", "BoltzTraP2, band interpolation and Boltzmann transport (14 atoms, 8 bands, 361 irreducible k-points): 8 s on 4 vCPUs (AMD EPYC).", "Together these used 19 vCPU-minutes."]}}